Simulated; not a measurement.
{"material": "amorphous Y₀.₉Hf₀.₁O₁.₅₅ on SiGe₃", "family": "amorphous insulators on silicon, germanium and other cubic channels", "design": {"channel": "SiGe3", "host": "Y", "guest": "Hf", "share": 0.1, "nitrogen": 0}, "what": "one periodic stack of amorphous Y₀.₉Hf₀.₁O₁.₅₅ and SiGe₃(001), with two interfaces", "formula": "Hf5Y42Ge64O89Si24", "method": "A stack is periodic, with two abrupt interfaces on SiGe₃(001), and has no native oxide, interlayer, hydrogen or fixed charge. The insulator has just enough extra anions to take the electrons of the faces' cut bonds. The channel is an unstrained, ordered cell of eight atoms, and not a random alloy. The insulator was melted and quenched between the faces by the learned potential PET-MAD, with every mass set to 25 u, under restraints that keep the channel whole, its back bonds free of anions, the anions apart and the film unpolarised. Then r²SCAN relaxed it for up to about eight steps at one k-point, with the channel's inner planes held, and lined up the two sides by the potentials at their atoms. The insulator's edges are medians over 6 cells of the glass alone, which PET-MAD quenched and r²SCAN relaxed. They are from PBE0 with 1/ε∞ of exact exchange, in one snapshot of PET-MAD's zero-point and 300 K vibrations. The channel's edges are HSE06's at r²SCAN's lattice, with the valence edge raised as spin–orbit coupling raises r²SCAN's. The code is our DFT code, but for the channel's lattice and spin–orbit shift and the glass's ε∞, which are VASP's.", "check_against_measurements": {"summary": "This method failed its check, against internal photoemission from one group on 12 channels and photoemission from seven groups on silicon. Between channels, a change in the insulator's conduction edge over the channel's valence edge was 0.68 eV off (root mean square), where 0.5 was allowed and predicting no change gives 0.70. A change of insulator was 0.69 eV off for electrons, against 0.64, and 0.87 for holes, against 0.92. Without silica, both were about twice as far off as predicting no change. Against internal photoemission, the conduction edges of insulators other than silica lay 0.5 eV too low on silicon, on average, and 0.5 eV too high on germanium. Barriers for holes were 0.7 eV too high on average, and Al₂O₃'s and HfO₂'s on silicon 0.9 to 2.3 eV too high. Nine of the alloy channels weren't compared, SiGe among them. The channel's gap, which the barrier for electrons subtracts, is unchecked, as are the density, the permittivity and the bonds.", "properties": {}}, "caveats": ["The potential feels no long-range field, and it sets where the ions near the interface end up, and so the interface's dipole. Melting eight pairs again in r²SCAN moved their mean barriers by up to 0.7 eV, and the standard errors leave that out.", "A stack has a gap if r²SCAN gives it over 0.3 eV at its one k-point. The others are averaged in, and the mean is unsound if they are the majority.", "By our own rule, a cell is partly crystallised if its cations' strongest Bragg peak is over half a perfect crystal's. Glassy ones have 0.15 to 0.4 of it, and some lie between.", "The hybrid's gaps of these glasses can miss those of real films by about 2 eV either way. Silica's is 9.9 eV against a measured 8.9 (Afanas'ev and Stesmans, 2000)."], "this_stack": {"electron_barrier_ev": 2.169, "hole_barrier_ev": 2.759, "r2scan_gap_at_one_k_point_ev": 0.771}, "mean_of_all_stacks": {"electron_barrier_ev": 2.135, "hole_barrier_ev": 2.794, "percent_with_a_gap": 80.0}, "partly_crystallised": false, "strongest_bragg_peak_of_the_cations": 0.329, "mean_atom_of_the_channel_faces": {"bonds_to_insulator_anions": 2.062, "bonds_to_insulator_cations": 0.0, "bonds_along_the_face": 0.0, "share_with_under_four_bonds": 0.062}, "largest_force_left_ev_angstrom": 1.175, "quench_ps": 13.8, "structure_from_learned_potential": {"lattice_angstrom": [[11.229, 0.0, 0.0], [0.0, 11.229, 0.0], [0.0, 0.0, 31.795]], "sites_fractional": [["Ge", 0.9802, 0.9741, 0.4423], ["Ge", 0.2829, 0.2541, 0.4477], ["Ge", 0.9826, 0.486, 0.4423], ["Ge", 0.237, 0.7737, 0.4432], ["Ge", 0.4832, 0.9783, 0.4441], ["Ge", 0.7564, 0.2857, 0.4454], ["Ge", 0.4804, 0.4876, 0.4429], ["Ge", 0.7775, 0.7669, 0.4284], ["Ge", 0.3812, 0.1218, 0.3975], ["Ge", 0.3591, 0.6252, 0.4014], ["Ge", 0.864, 0.1268, 0.4033], ["Ge", 0.8849, 0.6183, 0.3908], ["Si", 0.1317, 0.3694, 0.4036], ["Si", 0.1211, 0.885, 0.3934], ["Si", 0.6276, 0.39, 0.3965], ["Si", 0.6251, 0.882, 0.3959], ["Si", 0.2517, 0.004, 0.3532], ["Si", 0.2438, 0.4957, 0.3561], ["Si", 0.7475, 0.0056, 0.3544], ["Si", 0.7494, 0.5014, 0.3515], ["Ge", 0.0015, 0.2479, 0.358], ["Ge", 0.007, 0.7529, 0.351], ["Ge", 0.5061, 0.2541, 0.3547], ["Ge", 0.4971, 0.7484, 0.3559], ["Ge", 0.1264, 0.1236, 0.309], ["Ge", 0.3736, 0.3764, 0.309], ["Ge", 0.1264, 0.6236, 0.309], ["Ge", 0.3736, 0.8764, 0.309], ["Ge", 0.6264, 0.1236, 0.309], ["Ge", 0.8736, 0.3764, 0.309], ["Ge", 0.6264, 0.6236, 0.309], ["Ge", 0.8736, 0.8764, 0.309], ["Ge", 0.0014, 0.9986, 0.2639], ["Ge", 0.2486, 0.2514, 0.2639], ["Ge", 0.0014, 0.4986, 0.2639], ["Ge", 0.2486, 0.7514, 0.2639], ["Ge", 0.5014, 0.9986, 0.2639], ["Ge", 0.7486, 0.2514, 0.2639], ["Ge", 0.5014, 0.4986, 0.2639], ["Ge", 0.7486, 0.7514, 0.2639], ["Ge", 0.3736, 0.1236, 0.2198], ["Ge", 0.3736, 0.6236, 0.2198], ["Ge", 0.8736, 0.1236, 0.2198], ["Ge", 0.8736, 0.6236, 0.2198], ["Si", 0.1264, 0.3764, 0.2197], ["Si", 0.1264, 0.8764, 0.2197], ["Si", 0.6264, 0.3764, 0.2197], ["Si", 0.6264, 0.8764, 0.2197], ["Si", 0.2486, 0.9986, 0.1766], ["Si", 0.2486, 0.4986, 0.1766], ["Si", 0.7486, 0.9986, 0.1766], ["Si", 0.7486, 0.4986, 0.1766], ["Ge", 0.0014, 0.2514, 0.1766], ["Ge", 0.0014, 0.7514, 0.1766], ["Ge", 0.5014, 0.2514, 0.1766], ["Ge", 0.5014, 0.7514, 0.1766], ["Ge", 0.1264, 0.1236, 0.1324], ["Ge", 0.3736, 0.3764, 0.1324], ["Ge", 0.1264, 0.6236, 0.1324], ["Ge", 0.3736, 0.8764, 0.1324], ["Ge", 0.6264, 0.1236, 0.1324], ["Ge", 0.8736, 0.3764, 0.1324], ["Ge", 0.6264, 0.6236, 0.1324], ["Ge", 0.8736, 0.8764, 0.1324], ["Ge", 0.9966, 0.002, 0.0877], ["Ge", 0.2497, 0.2496, 0.0855], ["Ge", 0.0019, 0.5, 0.0868], ["Ge", 0.2534, 0.7485, 0.0861], ["Ge", 0.5, 0.9975, 0.0844], ["Ge", 0.7584, 0.2456, 0.085], ["Ge", 0.5044, 0.4988, 0.0865], ["Ge", 0.7404, 0.7625, 0.0889], ["Ge", 0.377, 0.1246, 0.0389], ["Ge", 0.3883, 0.6308, 0.0404], ["Ge", 0.8757, 0.112, 0.0364], ["Ge", 0.8781, 0.6475, 0.0503], ["Si", 0.1247, 0.375, 0.0421], ["Si", 0.1262, 0.8823, 0.0476], ["Si", 0.6461, 0.387, 0.0444], ["Si", 0.6226, 0.8717, 0.0386], ["Si", 0.2287, 0.0048, 0.0004], ["Si", 0.2809, 0.4781, 0.0032], ["Si", 0.7176, 0.0162, 0.9921], ["Si", 0.7593, 0.5381, 0.0056], ["Ge", 0.0243, 0.2227, 0.9876], ["Ge", 0.9943, 0.7719, 0.0017], ["Ge", 0.5251, 0.259, 0.0004], ["Ge", 0.5307, 0.7286, 0.9871], ["Y", 0.5671, 0.3729, 0.8467], ["Y", 0.4451, 0.7895, 0.6125], ["O", 0.0083, 0.0515, 0.8798], ["O", 0.9095, 0.8429, 0.552], ["O", 0.6755, 0.3499, 0.7888], ["O", 0.0967, 0.5958, 0.8951], ["Y", 0.5655, 0.2862, 0.7345], ["Y", 0.2639, 0.8527, 0.7168], ["O", 0.3966, 0.3592, 0.4639], ["Hf", 0.0468, 0.4974, 0.9435], ["Y", 0.5764, 0.1141, 0.906], ["O", 0.373, 0.3682, 0.9952], ["Y", 0.7654, 0.8528, 0.6073], ["Hf", 0.0002, 0.7087, 0.5285], ["O", 0.1044, 0.7459, 0.7074], ["O", 0.1457, 0.3273, 0.7076], ["O", 0.7184, 0.2395, 0.8784], ["O", 0.8891, 0.8474, 0.4585], ["O", 0.9382, 0.5268, 0.8087], ["Y", 0.2118, 0.0273, 0.9042], ["O", 0.9056, 0.1817, 0.6607], ["O", 0.6684, 0.4672, 0.557], ["Y", 0.7411, 0.7383, 0.6993], ["Y", 0.2352, 0.5162, 0.704], ["Y", 0.2603, 0.1744, 0.7186], ["O", 0.1558, 0.0216, 0.6952], ["O", 0.5697, 0.2084, 0.5796], ["O", 0.1132, 0.6801, 0.5742], ["Y", 0.7553, 0.3638, 0.9278], ["O", 0.6658, 0.2619, 0.4881], ["Y", 0.7599, 0.1603, 0.8123], ["Y", 0.9003, 0.6185, 0.8649], ["O", 0.4826, 0.5446, 0.8234], ["Y", 0.2079, 0.9998, 0.6262], ["Y", 0.4811, 0.0291, 0.791], ["O", 0.3707, 0.3748, 0.5728], ["O", 0.265, 0.9101, 0.9638], ["O", 0.1069, 0.3265, 0.9492], ["O", 0.5885, 0.19, 0.6739], ["Y", 0.2933, 0.5336, 0.8478], ["O", 0.3889, 0.6593, 0.7167], ["Y", 0.7822, 0.8483, 0.795], ["O", 0.2461, 0.6736, 0.8045], ["O", 0.1097, 0.3906, 0.5632], ["O", 0.5547, 0.9399, 0.6303], ["O", 0.5185, 0.5325, 0.4939], ["Y", 0.0521, 0.6971, 0.7739], ["Hf", 0.2848, 0.8266, 0.833], ["O", 0.6369, 0.1092, 0.7578], ["O", 0.7207, 0.9851, 0.9421], ["Y", 0.9506, 0.0358, 0.5543], ["O", 0.7357, 0.9864, 0.8444], ["Hf", 0.0007, 0.2369, 0.8865], ["O", 0.0125, 0.9284, 0.6297], ["O", 0.8591, 0.6061, 0.5496], ["O", 0.2898, 0.0206, 0.8375], ["Y", 0.5943, 0.0011, 0.6953], ["O", 0.4058, 0.2203, 0.7655], ["O", 0.0435, 0.0171, 0.4901], ["Y", 0.86, 0.9077, 0.8987], ["O", 0.8582, 0.6922, 0.642], ["O", 0.9035, 0.0063, 0.7657], ["O", 0.65, 0.6091, 0.9836], ["O", 0.3841, 0.5959, 0.6278], ["O", 0.6278, 0.8414, 0.7437], ["Y", 0.0522, 0.7308, 0.6428], ["O", 0.8665, 0.3985, 0.6147], ["O", 0.0785, 0.6531, 0.9783], ["O", 0.3507, 0.8856, 0.4573], ["O", 0.368, 0.6988, 0.8837], ["Y", 0.2995, 0.2289, 0.826], ["O", 0.1704, 0.878, 0.7825], ["O", 0.2913, 0.1835, 0.6307], ["O", 0.8618, 0.489, 0.9724], ["Y", 0.5928, 0.6674, 0.8741], ["O", 0.8616, 0.7055, 0.7491], ["Y", 0.9232, 0.4051, 0.5442], ["O", 0.3836, 0.3671, 0.8737], ["O", 0.9417, 0.7944, 0.833], ["O", 0.245, 0.5144, 0.954], ["Y", 0.9493, 0.0162, 0.6912], ["O", 0.9459, 0.2326, 0.8261], ["Y", 0.058, 0.0265, 0.8066], ["Y", 0.7651, 0.2149, 0.6114], ["Y", 0.9822, 0.3642, 0.6714], ["Y", 0.7843, 0.5162, 0.7685], ["O", 0.8877, 0.3982, 0.7278], ["Y", 0.0503, 0.3648, 0.7764], ["Y", 0.7432, 0.5415, 0.6148], ["O", 0.2031, 0.3921, 0.8158], ["O", 0.4128, 0.3996, 0.6941], ["Y", 0.5138, 0.6841, 0.7731], ["O", 0.3836, 0.1164, 0.9221], ["O", 0.8895, 0.2201, 0.5567], ["O", 0.5504, 0.2919, 0.9446], ["O", 0.1553, 0.1713, 0.7774], ["O", 0.7581, 0.0307, 0.5824], ["O", 0.4564, 0.8397, 0.8131], ["O", 0.6126, 0.7945, 0.563], ["Y", 0.5586, 0.0146, 0.5625], ["O", 0.7651, 0.7382, 0.8939], ["O", 0.177, 0.2178, 0.8834], ["Y", 0.2474, 0.9737, 0.5142], ["O", 0.276, 0.8303, 0.647], ["O", 0.9356, 0.4191, 0.898], ["O", 0.109, 0.5313, 0.7493], ["O", 0.2642, 0.1782, 0.4965], ["O", 0.7768, 0.9227, 0.6753], ["O", 0.1788, 0.8462, 0.884], ["Y", 0.3195, 0.2957, 0.9309], ["Y", 0.2302, 0.5277, 0.591], ["O", 0.6727, 0.4943, 0.8867], ["O", 0.5178, 0.1642, 0.8416], ["Y", 0.4621, 0.2892, 0.6326], ["O", 0.162, 0.7851, 0.4931], ["O", 0.704, 0.6729, 0.4621], ["O", 0.1429, 0.0652, 0.5648], ["O", 0.6284, 0.5743, 0.7252], ["O", 0.5107, 0.0235, 0.4951], ["O", 0.8781, 0.3804, 0.4669], ["O", 0.9449, 0.8548, 0.9593], ["O", 0.3629, 0.938, 0.5684], ["O", 0.606, 0.4334, 0.6453], ["O", 0.9122, 0.2137, 0.9452], ["Y", 0.5377, 0.3511, 0.5297], ["Hf", 0.5049, 0.5577, 0.6755], ["O", 0.6872, 0.6739, 0.8128], ["Y", 0.6645, 0.6407, 0.5241], ["O", 0.0239, 0.558, 0.489], ["Y", 0.2338, 0.725, 0.9325], ["O", 0.142, 0.105, 0.9754], ["O", 0.6088, 0.6868, 0.6462], ["Y", 0.2272, 0.2447, 0.5635], ["O", 0.6258, 0.1272, 0.9912], ["O", 0.122, 0.528, 0.6476], ["O", 0.4057, 0.9964, 0.7254]]}, "structure_after_r2scan": {"lattice_angstrom": [[11.229, 0.0, 0.0], [0.0, 11.229, 0.0], [0.0, 0.0, 31.795]], "sites_fractional": [["Ge", 0.9803, 0.9723, 0.4368], ["Ge", 0.28, 0.2499, 0.4473], ["Ge", 0.9793, 0.482, 0.4413], ["Ge", 0.237, 0.7714, 0.4412], ["Ge", 0.481, 0.9759, 0.4437], ["Ge", 0.7535, 0.2814, 0.4435], ["Ge", 0.4775, 0.4817, 0.443], ["Ge", 0.7753, 0.7666, 0.4281], ["Ge", 0.3794, 0.1194, 0.3973], ["Ge", 0.3587, 0.6208, 0.4018], ["Ge", 0.8611, 0.1252, 0.4013], ["Ge", 0.8812, 0.6169, 0.391], ["Si", 0.1301, 0.3671, 0.4037], ["Si", 0.122, 0.8797, 0.3913], ["Si", 0.6259, 0.3883, 0.3964], ["Si", 0.6235, 0.8803, 0.3959], ["Si", 0.2512, 0.0025, 0.3522], ["Si", 0.2424, 0.4943, 0.3556], ["Si", 0.745, 0.0034, 0.3533], ["Si", 0.7475, 0.4999, 0.351], ["Ge", 0.0003, 0.2474, 0.357], ["Ge", 0.0043, 0.7492, 0.3501], ["Ge", 0.5046, 0.253, 0.3542], ["Ge", 0.496, 0.7469, 0.3558], ["Ge", 0.1264, 0.1236, 0.309], ["Ge", 0.3736, 0.3764, 0.309], ["Ge", 0.1264, 0.6236, 0.309], ["Ge", 0.3736, 0.8764, 0.309], ["Ge", 0.6264, 0.1236, 0.309], ["Ge", 0.8736, 0.3764, 0.309], ["Ge", 0.6264, 0.6236, 0.309], ["Ge", 0.8736, 0.8764, 0.309], ["Ge", 0.0014, 0.9986, 0.2639], ["Ge", 0.2486, 0.2514, 0.2639], ["Ge", 0.0014, 0.4986, 0.2639], ["Ge", 0.2486, 0.7514, 0.2639], ["Ge", 0.5014, 0.9986, 0.2639], ["Ge", 0.7486, 0.2514, 0.2639], ["Ge", 0.5014, 0.4986, 0.2639], ["Ge", 0.7486, 0.7514, 0.2639], ["Ge", 0.3736, 0.1236, 0.2198], ["Ge", 0.3736, 0.6236, 0.2198], ["Ge", 0.8736, 0.1236, 0.2198], ["Ge", 0.8736, 0.6236, 0.2198], ["Si", 0.1264, 0.3764, 0.2197], ["Si", 0.1264, 0.8764, 0.2197], ["Si", 0.6264, 0.3764, 0.2197], ["Si", 0.6264, 0.8764, 0.2197], ["Si", 0.2486, 0.9986, 0.1766], ["Si", 0.2486, 0.4986, 0.1766], ["Si", 0.7486, 0.9986, 0.1766], ["Si", 0.7486, 0.4986, 0.1766], ["Ge", 0.0014, 0.2514, 0.1766], ["Ge", 0.0014, 0.7514, 0.1766], ["Ge", 0.5014, 0.2514, 0.1766], ["Ge", 0.5014, 0.7514, 0.1766], ["Ge", 0.1264, 0.1236, 0.1324], ["Ge", 0.3736, 0.3764, 0.1324], ["Ge", 0.1264, 0.6236, 0.1324], ["Ge", 0.3736, 0.8764, 0.1324], ["Ge", 0.6264, 0.1236, 0.1324], ["Ge", 0.8736, 0.3764, 0.1324], ["Ge", 0.6264, 0.6236, 0.1324], ["Ge", 0.8736, 0.8764, 0.1324], ["Ge", 0.0023, 0.9975, 0.0882], ["Ge", 0.252, 0.2442, 0.0843], ["Ge", 0.999, 0.5025, 0.0863], ["Ge", 0.256, 0.7441, 0.0858], ["Ge", 0.5013, 0.9946, 0.0837], ["Ge", 0.7582, 0.2469, 0.0848], ["Ge", 0.5035, 0.4995, 0.0854], ["Ge", 0.742, 0.7597, 0.0894], ["Ge", 0.3764, 0.1177, 0.0357], ["Ge", 0.388, 0.6292, 0.0371], ["Ge", 0.8788, 0.1071, 0.0379], ["Ge", 0.872, 0.643, 0.0478], ["Si", 0.1464, 0.3955, 0.046], ["Si", 0.1255, 0.8732, 0.0474], ["Si", 0.6435, 0.3846, 0.0432], ["Si", 0.6244, 0.8655, 0.0387], ["Si", 0.2265, 0.9907, 0.9995], ["Si", 0.2858, 0.475, 0.9984], ["Si", 0.7214, 0.0089, 0.9946], ["Si", 0.7536, 0.5312, 0.0034], ["Ge", 0.0095, 0.1874, 0.9809], ["Ge", 0.9935, 0.7651, 0.0009], ["Ge", 0.534, 0.2467, 0.0008], ["Ge", 0.5331, 0.7289, 0.9849], ["Y", 0.5678, 0.3601, 0.8426], ["Y", 0.4369, 0.7811, 0.6111], ["O", 0.0183, 0.0483, 0.8716], ["O", 0.9202, 0.8452, 0.5493], ["O", 0.6733, 0.3376, 0.7844], ["O", 0.0784, 0.5945, 0.8977], ["Y", 0.5535, 0.2753, 0.7326], ["Y", 0.2603, 0.8359, 0.7149], ["O", 0.396, 0.3518, 0.4635], ["Hf", 0.0397, 0.4879, 0.9464], ["Y", 0.5855, 0.0903, 0.8972], ["O", 0.3797, 0.368, 0.9917], ["Y", 0.7866, 0.8448, 0.6045], ["Hf", 0.0017, 0.7028, 0.528], ["O", 0.119, 0.6987, 0.7074], ["O", 0.1391, 0.3145, 0.7069], ["O", 0.7132, 0.2304, 0.8729], ["O", 0.888, 0.8506, 0.4563], ["O", 0.9345, 0.5217, 0.807], ["Y", 0.2118, 0.0166, 0.9038], ["O", 0.8997, 0.1693, 0.6581], ["O", 0.6745, 0.4546, 0.5539], ["Y", 0.7335, 0.7291, 0.6974], ["Y", 0.2296, 0.5078, 0.7033], ["Y", 0.2518, 0.1593, 0.7167], ["O", 0.1444, 0.0047, 0.695], ["O", 0.5667, 0.198, 0.5785], ["O", 0.1093, 0.668, 0.5743], ["Y", 0.7591, 0.3458, 0.9233], ["O", 0.6624, 0.2539, 0.4858], ["Y", 0.7564, 0.1463, 0.8068], ["Y", 0.894, 0.6096, 0.8645], ["O", 0.4747, 0.5312, 0.8215], ["Y", 0.1903, 0.9842, 0.625], ["Y", 0.4758, 0.0123, 0.7882], ["O", 0.3634, 0.36, 0.5717], ["O", 0.2636, 0.897, 0.9629], ["O", 0.0885, 0.3252, 0.9754], ["O", 0.576, 0.1796, 0.6731], ["Y", 0.2826, 0.5137, 0.8471], ["O", 0.3865, 0.6492, 0.7156], ["Y", 0.7773, 0.8336, 0.7942], ["O", 0.2325, 0.66, 0.809], ["O", 0.1015, 0.3797, 0.5615], ["O", 0.5321, 0.9375, 0.6296], ["O", 0.5149, 0.5256, 0.4942], ["Y", 0.0528, 0.6729, 0.7738], ["Hf", 0.2805, 0.8126, 0.8329], ["O", 0.6273, 0.0973, 0.7549], ["O", 0.7256, 0.9875, 0.9439], ["Y", 0.939, 0.0398, 0.5427], ["O", 0.725, 0.9798, 0.8456], ["Hf", 0.0148, 0.2375, 0.8752], ["O", 0.9998, 0.8997, 0.6343], ["O", 0.855, 0.6095, 0.5502], ["O", 0.2844, 0.0093, 0.8354], ["Y", 0.585, 0.9909, 0.6928], ["O", 0.3944, 0.2106, 0.7645], ["O", 0.0458, 0.0215, 0.4836], ["Y", 0.8605, 0.9003, 0.8967], ["O", 0.8545, 0.6772, 0.6425], ["O", 0.8904, 0.9952, 0.7649], ["O", 0.6486, 0.6066, 0.9807], ["O", 0.3762, 0.5861, 0.6263], ["O", 0.6221, 0.8309, 0.7437], ["Y", 0.0502, 0.7075, 0.6436], ["O", 0.8606, 0.3894, 0.6132], ["O", 0.076, 0.6382, 0.9813], ["O", 0.3488, 0.8824, 0.4564], ["O", 0.3578, 0.6788, 0.8834], ["Y", 0.2952, 0.21, 0.8262], ["O", 0.1678, 0.8585, 0.7801], ["O", 0.2781, 0.1688, 0.6296], ["O", 0.8535, 0.4796, 0.9694], ["Y", 0.5868, 0.6532, 0.8722], ["O", 0.8597, 0.6985, 0.7472], ["Y", 0.9139, 0.4043, 0.5424], ["O", 0.3864, 0.3502, 0.8703], ["O", 0.9365, 0.7868, 0.8331], ["O", 0.2348, 0.4983, 0.9504], ["Y", 0.9363, 0.0048, 0.6904], ["O", 0.9372, 0.2231, 0.819], ["Y", 0.0551, 0.0064, 0.8028], ["Y", 0.7603, 0.2076, 0.6081], ["Y", 0.9815, 0.3501, 0.6679], ["Y", 0.7816, 0.5056, 0.766], ["O", 0.8961, 0.398, 0.7254], ["Y", 0.048, 0.347, 0.774], ["Y", 0.7369, 0.5321, 0.6139], ["O", 0.1601, 0.3577, 0.8317], ["O", 0.4059, 0.3892, 0.6921], ["Y", 0.5111, 0.6706, 0.7714], ["O", 0.3944, 0.0942, 0.9173], ["O", 0.8785, 0.2194, 0.5522], ["O", 0.5603, 0.2662, 0.9439], ["O", 0.1519, 0.1584, 0.7768], ["O", 0.7575, 0.023, 0.5799], ["O", 0.4527, 0.8235, 0.8135], ["O", 0.617, 0.7895, 0.5639], ["Y", 0.5563, 0.0007, 0.5626], ["O", 0.7565, 0.7356, 0.8914], ["O", 0.1832, 0.2119, 0.8947], ["Y", 0.243, 0.9669, 0.5126], ["O", 0.2649, 0.8179, 0.6454], ["O", 0.945, 0.4005, 0.8982], ["O", 0.1417, 0.5061, 0.7595], ["O", 0.2597, 0.1728, 0.496], ["O", 0.7662, 0.9123, 0.6726], ["O", 0.1742, 0.8375, 0.8827], ["Y", 0.3464, 0.2757, 0.9298], ["Y", 0.2258, 0.5131, 0.5891], ["O", 0.6758, 0.4815, 0.8839], ["O", 0.515, 0.1518, 0.8367], ["Y", 0.4529, 0.2758, 0.6309], ["O", 0.1596, 0.7788, 0.491], ["O", 0.7012, 0.6796, 0.4639], ["O", 0.1268, 0.0526, 0.563], ["O", 0.6246, 0.5626, 0.7234], ["O", 0.5067, 0.0175, 0.4952], ["O", 0.874, 0.3766, 0.4653], ["O", 0.9562, 0.841, 0.9548], ["O", 0.3541, 0.924, 0.5661], ["O", 0.5967, 0.4226, 0.6418], ["O", 0.9239, 0.1925, 0.9342], ["Y", 0.5363, 0.3401, 0.5286], ["Hf", 0.4983, 0.5466, 0.6733], ["O", 0.6838, 0.6581, 0.8111], ["Y", 0.6603, 0.6353, 0.5241], ["O", 0.0174, 0.5515, 0.4891], ["Y", 0.2197, 0.7137, 0.9306], ["O", 0.1383, 0.0868, 0.9734], ["O", 0.6014, 0.6761, 0.6454], ["Y", 0.2168, 0.2323, 0.5629], ["O", 0.6411, 0.1247, 0.0032], ["O", 0.1168, 0.5069, 0.6455], ["O", 0.3973, 0.9821, 0.7244]]}, "definitions": "The barrier for holes is the channel's valence edge less the insulator's, and that for electrons is the insulator's conduction edge less the channel's. By our own rule, the glass's valence edge passes over one filled level for every 20 anions, which in oxides usually puts it 0.2 to 0.7 eV under the highest, and with nitrogen can put it further. Its conduction edge passes over up to as many empty levels that are spread over fewer than ten atoms.", "run_times": ["r²SCAN and HSE06 on the channel's crystal in our DFT code (8 atoms): 227 s on 16 vCPUs (AMD EPYC).", "melt, quench and vibrations of the glass with PET-MAD, 6 runs (102 atoms): 1,525 to 1,653 s each on 4 vCPUs (AMD EPYC).", "r²SCAN relaxation of the glass in our DFT code, 6 runs (102 atoms): 103 to 610 s each on 16 vCPUs (AMD EPYC, Intel Xeon).", "levels of the glass in our DFT code, once with HSE06 and twice with dielectric-dependent PBE0, 6 runs (102 atoms): 237 to 523 s each on 16 vCPUs (AMD EPYC).", "melt and quench of the insulator on the channel with PET-MAD, 10 runs (224 atoms): 511 to 1,860 s each on 16 vCPUs (AMD EPYC, Intel Xeon).", "r²SCAN relaxation of the stack in our DFT code, 10 runs (224 atoms): 232 to 543 s each on 16 vCPUs (AMD EPYC, Intel Xeon)."]}